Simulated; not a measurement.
{"formula": "KBe2CrF8", "space_group": "R-3", "property": "Bader charges", "method": {"name": "r²SCAN+U (U = 1 eV on Cr), with Bader's analysis of the density", "program": "our DFT code", "known_error": "In our tests on over 100 crystals, our DFT code's and VASP's mean charges of an element differed by 0.01 e in the median, and by about 0.3 e at most, in perchlorates, where our DFT code's match a calculation with all the electrons."}, "notes": ["Sites are numbered by element in the order of the structure's list, and are given only where an element's atoms differ by 0.05 e or more.", "A Bader charge is not an oxidation state: in a salt it's usually smaller, and in an alloy it also counts how the atoms share the space.", "Our own script averages the atoms' charges, and gives any maximum of the density on a bond between two like atoms of a non-metal or metalloid to those atoms.", "The remaining notes are on the crystal's structure and ground state.", "In our tests on five chlorides and bromides, the gap in r²SCAN with a U was up to 1.5 eV too narrow. We have tested no fluoride, whose gap may be several eV too narrow.", "r²SCAN+U can choose the wrong magnetic order, or give one to a crystal that really has none."], "caution": "The crystal's structure or ground state is in some doubt; see the notes after the results.", "values": {"mean_charges_e": {"K": 0.92, "Be": 1.78, "Cr": 2.11, "F": -0.82}, "charges_of_unlike_sites_e": {"F1": -0.88, "F2": -0.8}, "mean_basin_volumes_Å3": {"K": 20.9, "Be": 1.3, "Cr": 7.4, "F": 14.9}}, "structure": {"cell": {"a": 4.725, "c": 23.387}, "sites": [["K", "3a", 0, 0, 0], ["Be", "6c", 0, 0, 0.2398], ["Cr", "3b", 0, 0, 0.5], ["F", "6c", 0, 0, 0.303], ["F", "18f", 0.0098, 0.3716, 0.8819]], "relaxed_in": "r²SCAN+U (U = 1 eV on Cr)", "starting_structure": "a calculated one from the Alexandria database"}, "ground_state": {"method": "r²SCAN+U", "program": "our DFT code", "energy_above_hull_meV_per_atom": 11, "magnetic_order": "ferromagnetic", "kind_of_order_is_decided_in_this_method": false}, "notes_on_the_results": {"notes": ["The remaining notes are on the crystal's structure and ground state.", "The magnetic order is undecided, since the lowest states are too close to rank with confidence."]}, "run_times": {"this_property": ["Our DFT code, r²SCAN+U single point with Bader charges (12 atoms, 256 k-points, spin-polarised): 9 s on 16 vCPUs (Intel Xeon)."]}}